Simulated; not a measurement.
{"material": "amorphous Si₆₄B₁₈Mg₁₈ oxide", "family": "silicate glasses and oxynitrides", "design": {"base": "Si", "second": "B", "second_percent": 18, "third": "Mg", "third_percent": 18, "fourth": null, "fourth_percent": 0, "nitrogen": 0}, "nominal_atomic_percent": {"B": 6.59, "Mg": 6.59, "O": 63.37, "Si": 23.44}, "method": "The learned potential PET-MAD-S 1.6 cooled 6 melts of about 99 atoms (starting temperature 4300 to 4500 K) at 120 K/ps, with its pressure corrected to DFT's, to 45% of their starting temperature, and then to 300 K in a few ps. r²SCAN+rVV10 then relaxed each glass's atoms and volume at 0 K. Springs kept the hot anions from pairing. So fast a quench leaves more disorder than a real glass has, and the composition may really crystallise or unmix. VASP then calculated the cells in r²SCAN+rVV10 at one k-point, without spin. A cell counts as relaxed if no force is over 0.15 eV/Å. A learned potential proposes how the ions follow a strain or a field, and directions in which it slides are pinned. That can leave one cell's modulus a fifth too high. The moduli are Voigt's averages, an upper bound. Neighbours are counted within 1.32 times the cation's usual distance to its three nearest anions, and their means are over the cations. The mean bond length averages each kind of bond's median. The formation energy is from the elements' crystals and molecules, whose runs had their own cutoff and k-meshes, with no correction. The electrons' responses are plain r²SCAN's. The spectrum is of independent electrons on a finer mesh, with the empty bands raised by HSE06's shift. Tauc's line is fitted where α is 30,000 to 200,000 per cm, and no gap is given where it ends well below the cells' lowest transitions. The index is at 633 nm, from ε∞ in a finite field, with that spectrum's dispersion.", "check_against_measurements": {"summary": "Against measurements on dense films and bulk glasses of oxides and oxynitrides, this method's mean error, and its root-mean-square error in a change, were: density 1% low and 5% (45 cases); Young's modulus 18% low and 21% (29 cases); index 1% high and 3% (34 cases); dielectric constant κ 3% low and 37% (76 cases); Tauc gap 13% low and 23% (31 cases, and 1 with no value). Over amorphous materials of all sorts, they were 1% high and 2% for 50 bond lengths, and 1% high and 13% for 53 coordination numbers. No formation energy or thermal conductivity was compared.", "properties": {"density": {"bar": "met", "least_change_taken_as_resolved": "12%"}, "Young's modulus": {"bar": "missed, with an error in a change of 21% (23% among films), against a bar of 11% and 64% for predicting no change", "least_change_taken_as_resolved": "26%"}, "refractive index": {"bar": "missed, with an error in a change of 4.1% among films, against a bar of 3.5% and 19% for predicting no change", "least_change_taken_as_resolved": "7%"}, "dielectric constant κ": {"bar": "missed, with an error in a change of 37% (45% among films), against a bar of 15% and 90% for predicting no change", "least_change_taken_as_resolved": "57%"}, "Tauc gap": {"bar": "missed, with an error in a change of 23%, against a bar of 9% and 39% for predicting no change", "least_change_taken_as_resolved": "26%"}, "mean bond length": {"bar": "missed, with an error in a change of 2.7% among films, against a bar of 2% and 22% for predicting no change", "least_change_taken_as_resolved": "4%"}, "mean coordination number": {"bar": "missed, with an error in a change of 13% (15% among films), against a bar of 10% and 69% for predicting no change", "least_change_taken_as_resolved": "17%"}}}, "density_g_per_cm3": {"mean": 2.298, "standard_error": 0.023, "cells": 6}, "youngs_modulus_gpa": {"mean": 61.539, "standard_error": 3.439, "cells": 5}, "refractive_index": {"mean": 1.497, "standard_error": 0.006, "cells": 4}, "static_dielectric_constant": {"mean": 4.655, "standard_error": 0.062, "cells": 4}, "tauc_gap_ev": {"mean": 6.89, "standard_error": 0.047, "cells": 4}, "mean_coordination": {"mean": 3.894, "standard_error": 0.03, "cells": 6}, "mean_bond_length_angstrom": {"mean": 1.665, "standard_error": 0.006, "cells": 6}, "formation_energy_ev_per_atom": {"mean": -2.876, "standard_error": 0.009, "cells": 6}, "reuss_lower_bound_on_youngs_modulus_gpa": 53.09, "neighbours": {"B": {"O": {"number": 3.0, "median_distance_angstrom": 1.369}}, "Mg": {"O": {"number": 4.436, "median_distance_angstrom": 2.015}}, "O": {"B": {"number": 0.318, "median_distance_angstrom": 1.369}, "Mg": {"number": 0.459, "median_distance_angstrom": 2.015}, "Si": {"number": 1.475, "median_distance_angstrom": 1.62}}, "Si": {"O": {"number": 4.0, "median_distance_angstrom": 1.62}}}, "spectrum": {"note": "Near and below the gap it includes the defect states that so fast a quench leaves.", "photon_energy_ev": [5.9, 6.4, 6.9, 7.4, 7.9, 8.4, 8.9, 9.4, 9.9], "epsilon_2": [0.002, 0.02, 0.046, 0.093, 0.162, 0.282, 0.498, 0.805, 1.089]}, "notes_on_the_results": {"remarks": ["Cell 1 gave no elastic constants. They came out unstable, which this method's noise can cause.", "HSE06's highest filled and lowest empty levels at Γ, which may be a defect's, lie 5.94, 5.56, 5.94, 6.01 eV apart in the cells. It puts the six levels on each side of the gap 1.14 eV further apart, on average, than r²SCAN does.", "Tauc's line is fitted to the cells' mean r²SCAN spectrum of independent electrons, raised by that much, where α is 30,000 to 200,000 cm⁻¹. α first reaches 10,000 cm⁻¹ at 6.95 eV and 100,000 cm⁻¹ at 8.70 eV.", "The cells' own indices are 1.506, 1.508, 1.485, 1.489, and those cells' mean density is 2.289 g/cm³."]}, "run_times": ["melt and quench on the learned potential PET-MAD-S 1.6 (with VASP's single points, to correct its pressure), 6 runs (96 to 101 atoms): 6,143 to 8,176 s each on 4 vCPUs (AMD EPYC).", "r²SCAN+rVV10 relaxation in VASP, 6 runs (96 to 101 atoms): 278 to 1,565 s each on 16 vCPUs (AMD EPYC).", "r²SCAN response to a field in VASP, 4 runs (96 to 101 atoms): 1,213 to 2,446 s each on 16 vCPUs (AMD EPYC).", "r²SCAN+rVV10 force constants in VASP, 4 runs (96 to 101 atoms): 488 to 640 s each on 16 vCPUs (AMD EPYC).", "r²SCAN+rVV10 elastic constants in VASP, with no result: 855 s on 16 vCPUs (Intel Xeon).", "HSE06 levels in VASP, 4 runs (96 to 101 atoms): 132 to 167 s each on 16 vCPUs (AMD EPYC).", "r²SCAN optical spectrum in VASP, 4 runs (96 to 101 atoms): 522 to 579 s each on 16 vCPUs (AMD EPYC).", "r²SCAN response to a field in VASP (again, by damped steps, as the Born charges had missed their sum rule), 2 runs (96 to 101 atoms): 2,267 to 4,014 s each on 16 vCPUs (AMD EPYC).", "r²SCAN+rVV10 elastic constants in VASP, 5 runs (96 to 101 atoms): 710 to 1,449 s each on 16 vCPUs (AMD EPYC, Intel Xeon)."]}